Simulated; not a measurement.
{"formula": "Pd2ZrAl", "space_group": "Fm-3m", "property": "vacancy", "of": {"defect": "Zr vacancy", "charge": 0}, "method": {"name": "r²SCAN supercell, relaxed in a fixed cell", "program": "dft", "known_error": "In 25 pure metals the vacancy's energy was 0.3 eV from the measured one on average and up to 1.1 eV off; no alloy or metallic compound was checked, and of magnetic compounds only two oxides, whose O vacancies were 0.3 and 0.9 eV too high."}, "notes": ["It is in a supercell of 64 atoms that repeats every 11.1 Å.", "In the compound the chemical potential of Zr is at most its element's, and wherever it is lower, the vacancy costs less by as much.", "The remaining notes are on the crystal's structure and ground state.", "A real form can lie above another if it is made at high pressure or temperature. DFT can also misrank two forms, as r²SCAN puts rutile above anatase, and hcp Co above bcc."], "caution": "Some of these results are doubtful; see the notes after them.", "structure": {"cell": {"a": 6.423}, "sites": [["Pd", "8c", 0.25, 0.25, 0.25], ["Zr", "4a", 0, 0, 0], ["Al", "4b", 0.5, 0.5, 0.5]], "relaxed_in": "r²SCAN", "starting_structure": "a calculated one from the Materials Project"}, "values": {"formation_energy_with_its_atom_put_in_its_element_eV": 1.96, "the_same_with_no_atom_moved_eV": 2.75, "element_as": "ω-Zr (space group P6/mmm, lower in r²SCAN than its usual form)", "change_of_net_moment_muB": 0.0}, "ground_state": {"method": "r²SCAN", "program": "dft", "energy_above_hull_meV_per_atom": 27, "magnetic_order": "none"}, "notes_on_the_results": {"notes": ["The energy with no atom moved is rough, since it adds the gain by relaxing as found on the relaxation's coarser k-points.", "Relaxing moves the nearest atoms: 8 Pd by 0.37 Å inwards; 6 Al by 0.11 Å outwards. The distances that shorten by 0.4 Å or more, to under 3.6 Å, are 12 Pd–Pd from 3.21 to 2.78 Å.", "The final run's finer k-points raised the vacancy's energy by 0.10 eV, which is included. One Al lies 7.2 Å away, about as far as the supercell reaches, yet its bond to one Zr, which is 4.5 Å from the defect, goes from 3.21 to 3.32 Å. So the distortion may be that of the defect and its copies together, and a lone one's may differ. A learned potential (PET-OMat) gave DFT its first guess. It finds the crystal itself ready to distort, which may be its own error, so it didn't look for other minima, and one may be lower. From the undistorted crystal, DFT reached the same energy.", "The remaining notes are on the crystal's structure and ground state.", "The crystal lies 27 meV per atom above another structure of this formula, one from OQMD in space group P6_3/mmc."]}, "run_times": {"this_property": ["The learned potential PET-OMat, relaxations of a supercell with a vacancy (63 atoms, 1 defect position): 32 s on 16 vCPUs (AMD EPYC).", "r²SCAN relaxation in a fixed cell, 3 runs (3×3×3 k-mesh): from 11 s (63 atoms, 4 steps) to 21 s (63 atoms, 8 steps) on 16 vCPUs (Intel Xeon), summing to 48 s.", "r²SCAN single point, 6 runs (63 atoms): from 13 s (3×3×3 k-mesh) to 37 s (3×3×3 k-mesh, spin-polarised) on 16 vCPUs, summing to 2.4 min.", "r²SCAN single point, 2 runs (4 atoms): 4 s (432 k-points) and 12 s (3,456 k-points) on 4 vCPUs (Intel Xeon).", "Together these used 61 vCPU-minutes.", "Its runs, timed or not, include those on the perfect crystal, but not any shared ones behind its element's energy."]}}